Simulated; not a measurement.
{"formula": "SrCu2S2", "space_group": "Pnma", "property": "relaxed structure and formation energy", "method": {"name": "r²SCAN", "program": "our DFT code", "known_error": "On compounds other than oxides and halides in our tests, it missed measured formation enthalpies by 0.06 eV per atom and volumes by 1.6% on average. Its competing phases and elements may have used one too. Put on one zero, their energies agreed within 0.13 meV per atom in nine of ten, but about one magnetic run in fifty ended in another state."}, "notes": ["A learned potential took the relaxation's first steps, and DFT finished it. No distortion of lower symmetry was looked for, except any that an order of spins or orbitals brings, so the crystal may be unstable against one.", "The hull is built from a list of measured and predicted phases of these elements, in the same method. Most of those were relaxed by a learned potential and then loosely by DFT, which in a few left the potential's cell as it was.", "In our tests the cohesive energies of 22 transition metals missed by 0.4 eV per atom on average, and a compound carries its elements' errors in proportion.", "A label such as Cu1 counts that element's sites, in the structure's order.", "The formation energy is relative to fcc Sr (ferromagnetic in r²SCAN, unlike the real metal; the moments lower that metal by about 8 meV per Sr atom), fcc Cu and orthorhombic S₈.", "r²SCAN puts Cu's and Ag's filled d levels too high, so such a compound's gap is typically 0.6 to 1.1 eV too narrow, and can close."], "structure": {"cell": {"a": 9.212, "b": 3.893, "c": 10.034}, "sites": [["Sr", "4c", 0.249, 0.25, 0.1843], ["Cu", "4c", 0.0536, 0.25, 0.9005], ["Cu", "4c", 0.0757, 0.25, 0.4557], ["S", "4c", 0.3298, 0.25, 0.4692], ["S", "4c", 0.4812, 0.25, 0.8228]], "relaxed_in": "r²SCAN", "before_relaxation": {"source": "a calculated one from the Open Quantum Materials Database", "space_group": "Pnma", "cell": {"a": 9.253, "b": 3.926, "c": 10.117}, "sites": [["Sr", "4c", 0.2472, 0.25, 0.1825], ["Cu", "4c", 0.0574, 0.25, 0.8973], ["Cu", "4c", 0.0767, 0.25, 0.4543], ["S", "4c", 0.3308, 0.25, 0.4684], ["S", "4c", 0.4808, 0.25, 0.8235]]}}, "values": {"formation_energy_eV_per_atom": -1.108, "energy_above_hull_meV_per_atom": 12, "cohesive_energy_eV_per_atom": 4.21, "band_gap_eV": 1.19, "gap_is_direct": true, "least_direct_gap_eV": 1.19, "density_g_per_cm3": 5.15, "volume_Å3_per_atom": 17.99, "magnetic_order": "none", "dimensions_of_bonding": 3, "is_polar": false, "nearest_neighbours_Å": {"Cu–S": 2.33, "Sr–S": 2.95}, "neighbours": {"Sr": "7 S at 2.95 to 3.20 Å and 1 Cu at 3.16 Å", "Cu1": "4 S (2 at 2.33, 1 at 2.34 and 1 at 2.44 Å) [CuS₄ tetrahedron, angles 103 to 115°]", "Cu2": "4 S (1 at 2.34, 1 at 2.39 and 2 at 2.42 Å) and 2 Cu at 2.56 Å [CuS₄ tetrahedron, angles 104 to 116°]", "S1": "4 Cu (2 at 2.33, 1 at 2.34 and 1 at 2.44 Å) and 3 Sr (1 at 2.95 and 2 at 3.00 Å)", "S2": "4 Cu (1 at 2.34, 1 at 2.39 and 2 at 2.42 Å) and 4 Sr (2 at 3.16 and 2 at 3.20 Å)"}, "shortest_distances_of_other_pairs_Å": {"Sr–Sr": 3.89}, "lowest_mixture_of_other_formulas": [{"formula": "Cu3S2", "space_group": "P-42_1m", "share_of_atoms": 0.5, "formation_energy_eV_per_atom": -0.267, "structure_is_by_analogy": true}, {"formula": "SrS", "space_group": "Fm-3m", "share_of_atoms": 0.4, "formation_energy_eV_per_atom": -2.464, "structure_is_from": "the Materials Project"}, {"formula": "Cu", "share_of_atoms": 0.1}], "energy_above_that_mixture_meV_per_atom": 12}, "notes_on_the_results": {"notes": ["Through its 7 S, Sr shares faces with 2 Sr and 1 Cu, edges with 2 Sr and 8 Cu, and corners with 8 Sr and 9 Cu. Through its 4 S, Cu1 shares edges with 5 Sr and 2 Cu, and corners with 3 Sr and 8 Cu (Cu–S–Cu 113 to 151°). Through its 4 S, Cu2 shares a face with 1 Sr, edges with 3 Sr and 2 Cu, and corners with 6 Sr and 8 Cu (Cu–S–Cu 107 to 151°).", "An estimate puts this formula's other structure higher. It rests on a stored DFT result in VASP's r²SCAN+rVV10, shifted by a fit to the scale of our DFT code's r²SCAN. Only the shift depends on a structure that a learned potential relaxed.", "No moments survive from a start with parallel spins.", "The band gap is direct, at Γ."]}, "run_times": {"relaxation_and_ground_state": ["The learned potential PET-MAD, first guess at the structure, which DFT may not use (20 atoms): 12 s on 4 vCPUs (AMD EPYC).", "Our DFT code, r²SCAN single point, 2 runs (20 atoms): 27 s (108 k-points) and 33 s (36 k-points, spin-polarised) on 4 vCPUs (AMD EPYC).", "Our DFT code, r²SCAN relaxation (20 atoms, 36 k-points, 6 steps): 15 s on 16 vCPUs (AMD EPYC).", "Our DFT code, r²SCAN single point with band energies (20 atoms, 36 k-points, bands at 66 k-points): 24 s on 16 vCPUs (AMD EPYC).", "Our DFT code, r²SCAN single point with band energies (20 atoms, 36 k-points, bands at 4 k-points): 10 s on 4 vCPUs (AMD EPYC).", "Together these used 16 vCPU-minutes."]}}